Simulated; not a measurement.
{"formula": "KAg2AsO4", "space_group": "I-42m", "property": "band gap under pressure", "method": {"name": "r²SCAN, from cells of slightly less and more volume with the shape and atoms relaxed, at 0 K", "program": "dft", "known_error": "In our tests of r²SCAN on nine mostly stiff crystals without moments, the gap's dE/d ln V was on average 1.0 eV from the measured one and its dE/dP 7 meV per GPa, though a soft crystal's error per GPa can be many times that."}, "notes": ["The remaining notes are on the crystal's structure and ground state.", "r²SCAN puts Cu's and Ag's filled d levels too high, so such a compound's gap is typically 0.8 to 1.5 eV too narrow, and can close."], "caution": "Some of these results are doubtful; see the notes after them.", "structure": {"cell": {"a": 5.936, "c": 6.942}, "sites": [["K", "2a", 0, 0, 0], ["Ag", "4d", 0, 0.5, 0.25], ["As", "2b", 0, 0, 0.5], ["O", "8i", 0.1668, 0.1668, 0.6394]], "relaxed_in": "r²SCAN", "starting_structure": "a measured one from the Crystallography Open Database"}, "values": {"gap_slope_with_pressure_meV_per_GPa": -31.2, "gap_slope_with_log_volume_eV": 1.89, "least_direct_gap_slope_with_log_volume_eV": -0.3, "hydrostatic_bulk_modulus_GPa": 60.6}, "ground_state": {"method": "r²SCAN", "program": "dft", "energy_above_hull_meV_per_atom": 0, "band_gap_eV": 0.66, "magnetic_order": "none"}, "notes_on_the_results": {"notes": ["With 2% less and more volume (steps of 0.02 in ln V), and the shape and atoms relaxed, the pressure changes by +1.28 and −1.14 GPa, which is a bulk modulus of 60.6 GPa. Each 1% of volume changes a by 0.14% and c by 0.73%.", "The r²SCAN gap changes by −37 meV when squeezed and by +39 meV when stretched, so dE/d ln V is 1.89 eV and dE/dP is −31.2 meV per GPa.", "The least direct gap changes by +7 meV when squeezed and by −5 meV when stretched, so its dE/d ln V is −0.30 eV and its dE/dP is 4.9 meV per GPa.", "Its elastic constants didn't settle whether the structure is mechanically stable, and these results are for it with its symmetry kept.", "A slope of under 1 eV in the volume is within the method's error, so even its sign is unsure."]}, "run_times": {"this_property": ["r²SCAN relaxation in a fixed cell, 7 runs (8 atoms, 7×7×7 k-mesh): from 11 s (1 step) to 28 s (3 steps) on 4 vCPUs (AMD EPYC), summing to 2.3 min.", "r²SCAN single point with band energies, 3 runs (8 atoms, 192 k-points): from 9 s (bands at 38 k-points) to 10 s (bands at 30 k-points) on 4 vCPUs (AMD EPYC), summing to 29 s.", "Together these used 11 vCPU-minutes."]}}